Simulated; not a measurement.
{"formula": "Ba3Gd2O5Br2", "space_group": "I4/mmm", "property": "orbital make-up of the electronic states", "method": {"name": "r²SCAN, with Löwdin's projections of the states", "program": "our DFT code", "known_error": "In our tests on 61 crystals, our DFT code and VASP agreed within 0.05 eV on a centre and 1 point on a share nine times in ten, but another choice of orbitals often changes a share by 10 to 60% of itself, and typically moves a centre by 0.1 eV, or by 0.3 for an early metal's d and 0.7 for a metal's p."}, "notes": ["Our DFT code projects the states on free atoms' orbitals, made orthogonal by Löwdin's method, and our own script averages over energy, so counts and shares are approximate.", "A shell's centre is the mean energy of the middle 80% of its filled states, over all its element's atoms, and its marks are the means around their 10% and 90% points. Its count includes its share of the bonds, so a formally empty shell has one too.", "What a shell has below the lowest energy that is counted, as in the 2s bands of N, O and F, is left out, so its count can be short.", "r²SCAN puts Gd's filled 4f states about 3 eV too high, and its empty ones too low.", "Energies are from the valence-band top, and states are counted down to −12 eV, or −17 for Ba 5p. A shell may have gaps between its marks, so its centre is a mean and needn't be a level. Weight in a distant band can pull a mark far out, and the centre too.", "The shares of the highest filled and the lowest empty state are means over any states that are degenerate with them. Those within 0.3 eV can differ, since a flatter band nearby can outweigh that state.", "The rest of the states lies in shells that aren't named, such as most elements' outer s, or in no orbital, as between the atoms. Most metals' empty p shells aren't projected on, so their neighbours' counts and shares take in part of that weight.", "The empty d shell of Ba is projected on for the shares, and not for the counts.", "The d shells of Ba and Gd are wide enough to take in part of the neighbours' states, so their weight in the filled states can be too high.", "These states are calculated without spin–orbit coupling, which would split Ba 5p, Br 4p and Gd 4f.", "The remaining notes are on the crystal's structure and ground state.", "The gap in r²SCAN is typically 20 to 30% too narrow, by our tests.", "r²SCAN can choose the wrong magnetic order, or give one to a crystal that really has none."], "structure": {"cell": {"a": 4.494, "c": 25.901}, "sites": [["Ba", "2a", 0, 0, 0], ["Ba", "4e", 0, 0, 0.1564], ["Gd", "4e", 0, 0, 0.4166], ["O", "2b", 0, 0, 0.5], ["O", "8g", 0, 0.5, 0.0943], ["Br", "4e", 0, 0, 0.2944]], "relaxed_in": "r²SCAN", "starting_structure": "a calculated one, made by putting other elements into a structure from the Materials Project or the Crystallography Open Database and relaxing it with the learned potential PET-OMat"}, "values": {"filled_shells": {"Ba 5p": {"electrons_per_atom": 5.9, "centre_eV": -11.64, "lower_mark_eV": -12.5, "upper_mark_eV": -11.1}, "Gd 5d": {"electrons_per_atom": 1.4, "centre_eV": -2.1, "lower_mark_eV": -2.9, "upper_mark_eV": -1.2}, "Gd 4f": {"electrons_per_atom": 7.1, "centre_eV": -1.81, "lower_mark_eV": -2.3, "upper_mark_eV": -0.9}, "O 2p": {"electrons_per_atom": 5.1, "centre_eV": -1.48, "lower_mark_eV": -2.5, "upper_mark_eV": -0.4}, "Br 4p": {"electrons_per_atom": 5.7, "centre_eV": -2.29, "lower_mark_eV": -3.1, "upper_mark_eV": -1.4}}, "shares_within_0.3_eV_of_the_valence_band_top_percent": {"O 2p": 73, "Gd 4f": 17, "Gd 5d": 2, "Br 4p": 2, "Ba 5d": 1, "the rest": 4}, "shares_within_0.3_eV_of_the_conduction_band_bottom_percent": {"Ba 5d": 87, "O 2p": 2, "Gd 5d": 1, "Gd 4f": 1, "the rest": 8}, "shares_of_the_highest_filled_state_percent": {"O 2p": 78, "Gd 4f": 15, "Br 4p": 2, "Gd 5d": 1, "the rest": 4}, "shares_of_the_lowest_empty_state_percent": {"Ba 5d": 90, "Gd 5d": 1, "O 2p": 1, "Gd 4f": 1, "the rest": 7}}, "ground_state": {"method": "r²SCAN", "program": "our DFT code", "energy_above_hull_meV_per_atom": 24, "magnetic_order": "antiferromagnetic"}, "repeats": [{"of": "the analysis of the shells", "report": ["Our own script projected VASP's r²SCAN states of our DFT code's structure on free atoms' orbitals, made orthogonal by Löwdin's method, so counts and shares are approximate.", "Filled states per atom, of the shells that this analysis covers, with their centre, and in brackets their mean energies around the 10% and the 90% mark: Ba 5p, 5.9 electrons at −11.61 eV (−12.49 to −11.10); Gd 5d, 1.4 electrons at −2.07 eV (−2.89 to −1.15); Gd 4f, 7.1 electrons at −1.96 eV (−2.40 to −1.03); O 2p, 5.1 electrons at −1.45 eV (−2.52 to −0.42); Br 4p, 5.7 electrons at −2.27 eV (−3.06 to −1.41).", "Energies are from the valence-band top, and states are counted down to −12 eV, or −17 for Ba 5p. A shell may have gaps between its marks, and a little weight in a distant band can pull either one far out. The d shell of Gd is wide enough to take in part of its neighbours' states, so its count can be too high.", "The highest energy at which Ba 5p holds most of the states is −11.00 eV, and the next band begins 7.75 eV above that."]}, {"of": "the analysis of the band edges", "report": ["Our own script projected VASP's r²SCAN states of our DFT code's structure on free atoms' orbitals, made orthogonal by Löwdin's method, so counts and shares are approximate.", "States within 0.3 eV of the valence-band top: 76% O 2p, 14% Gd 4f, 2% Gd 5d, 2% Br 4p, 1% Ba 5d and 4% in other orbitals. The highest filled state itself is 79% O 2p, 13% Gd 4f, 2% Br 4p, 1% Gd 5d and 4% in other orbitals.", "States within 0.3 eV of the conduction-band bottom: 86% Ba 5d, 2% O 2p, 2% Gd 4f, 2% Gd 5d and 8% in other orbitals. The lowest empty state itself is 89% Ba 5d, 1% Gd 5d, 1% O 2p, 1% Gd 4f and 7% in other orbitals.", "The analysis covers only Ba 5d, Gd 5d, Gd 4f, O 2p and Br 4p, so any other shell, such as the s of Ba and Gd, counts among the other orbitals, however large its part."]}], "notes_on_the_results": {"notes": ["The highest energy at which Ba 5p holds most of the states is −11.03 eV, and the next band begins 7.75 eV above that."]}, "run_times": {"this_property": ["Our DFT code, r²SCAN single point with density of states, 2 runs (24 atoms, 4×4×4 k-mesh, 9×9×9 k-mesh for the density of states, spin-polarised): 2.3 to 2.5 min each on 16 vCPUs (Intel Xeon).", "Of these, the runs added for the analysis of the shells (methods run: r²SCAN) used 41 vCPU-minutes.", "Of these, the runs added for the analysis of the band edges (methods run: r²SCAN) used 37 vCPU-minutes.", "A calculation may also rest on runs that weren't added for it."]}}